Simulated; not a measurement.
{"formula": "Ba2RhPtSn4", "space_group": "Amm2", "property": "orbital make-up of the electronic states", "method": {"name": "r²SCAN, with Löwdin's projections of the states", "program": "our DFT code", "known_error": "In our tests on 61 crystals, our DFT code and VASP agreed within 0.05 eV on a centre and 1 point on a share nine times in ten, but another choice of orbitals often changes a share by 10 to 60% of itself, and typically moves a centre by 0.1 eV, or by 0.3 for an early metal's d and 0.7 for a metal's p."}, "notes": ["Our DFT code projects the states on free atoms' orbitals, made orthogonal by Löwdin's method, and our own script averages over energy, so counts and shares are approximate.", "A shell's centre is the mean energy of the middle 80% of its filled states, over all its element's atoms, and its marks are the means around their 10% and 90% points. Its count includes its share of the bonds, so a formally empty shell has one too.", "Energies are from the Fermi level, and states are counted down to −12 eV, or −17 for Ba 5p, Sn 5s and Sn 5p. A shell may have gaps between its marks, so its centre is a mean and needn't be a level. Weight in a distant band can pull a mark far out, and the centre too.", "Densities of states are of both spins, and are converged to about 5%, except beside narrow peaks and in dips. Those at the Fermi level are averaged over about 0.1 eV, so beside a steep edge they take in its tail.", "The rest of the states lies in shells that aren't named, such as most elements' outer s, or in no orbital, as between the atoms. Most metals' empty p shells aren't projected on, so their neighbours' counts and shares take in part of that weight.", "The empty d shell of Ba is projected on for the shares, and not for the counts.", "The d shell of Ba is wide enough to take in part of the neighbours' states, so its weight at the Fermi level can be too high.", "These states are calculated without spin–orbit coupling, which would split Ba 5p, Pt 5d and Sn 5p."], "values": {"filled_shells": {"Ba 5p": {"electrons_per_atom": 6.0, "centre_eV": -13.97, "lower_mark_eV": -14.2, "upper_mark_eV": -13.6}, "Rh 4d": {"electrons_per_atom": 8.6, "centre_eV": -2.23, "lower_mark_eV": -3.9, "upper_mark_eV": -0.9}, "Pt 5d": {"electrons_per_atom": 9.1, "centre_eV": -3.45, "lower_mark_eV": -5.0, "upper_mark_eV": -1.9}, "Sn 5s": {"electrons_per_atom": 1.5, "centre_eV": -7.3, "lower_mark_eV": -9.6, "upper_mark_eV": -2.4}, "Sn 5p": {"electrons_per_atom": 2.9, "centre_eV": -2.79, "lower_mark_eV": -6.9, "upper_mark_eV": -0.6}}, "states_at_the_fermi_level_per_eV_per_atom": 0.41, "mean_states_per_eV_per_atom_in_ranges_from_the_fermi_level": {"−1.5 to 0 eV": 0.59, "−0.3 to 0 eV": 0.43, "0 to 0.3 eV": 0.41, "0 to 1.5 eV": 0.37}, "shares_at_the_fermi_level_percent": {"Sn 5p": 45, "Ba 5d": 21, "Rh 4d": 15, "Pt 5d": 7, "Sn 5s": 5, "the rest": 7}, "states_at_the_fermi_level_per_eV_per_atom_of_its_element": {"Ba 5d": 0.35, "Rh 4d": 0.5, "Pt 5d": 0.22, "Sn 5s": 0.043, "Sn 5p": 0.37}}, "structure": {"cell": {"a": 7.733, "b": 4.412, "c": 12.744}, "sites": [["Ba", "2a", 0, 0, 0], ["Ba", "2b", 0.5, 0, 0.1064], ["Rh", "2a", 0, 0, 0.2701], ["Pt", "2b", 0.5, 0, 0.8345], ["Sn", "4c", 0.1941, 0, 0.7185], ["Sn", "4c", 0.2986, 0, 0.385]], "relaxed_in": "r²SCAN", "starting_structure": "a calculated one from the Open Quantum Materials Database"}, "ground_state": {"method": "r²SCAN", "program": "our DFT code", "energy_above_hull_meV_per_atom": 3, "magnetic_order": "none"}, "notes_on_the_results": {"notes": ["Within 1.5 eV of the Fermi level the density of states, per eV and atom and averaged over about 0.1 eV, is highest (0.72) at −1.20 eV. Within 1.5 eV of the Fermi level it is lowest (0.25) at +1.15 eV."]}, "run_times": {"this_property": ["Our DFT code, r²SCAN single point with density of states, 2 runs (8 atoms, 405 k-points, 2,304-point k-mesh for the density of states): 61 to 64 s each on 16 vCPUs (AMD EPYC).", "Of these, the runs added for the analysis of the shells (methods run: r²SCAN) used 16 vCPU-minutes.", "Of these, the runs added for the analysis of the Fermi level (methods run: r²SCAN) used 17 vCPU-minutes.", "A calculation may also rest on runs that weren't added for it."]}}